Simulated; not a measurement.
{"formula": "TlSrTiBr6", "space_group": "Cc", "property": "relaxed structure and formation energy", "method": {"name": "r²SCAN+U+rVV10 (U = 1.4 eV on Ti)", "program": "our DFT code", "known_error": "On oxides and halides with a U in our tests, it missed measured formation enthalpies by 0.03 eV per atom and volumes by 2% on average. Its competing phases and elements may have used any of our builds. Put on one zero, their energies agreed within 0.13 meV per atom in nine of ten, but about one magnetic run in fifty ended in another state."}, "notes": ["A learned potential took the relaxation's first steps, and DFT finished it. No distortion of lower symmetry was looked for, except any that an order of spins or orbitals brings, so the crystal may be unstable against one.", "The values with spin–orbit coupling rest on a further run, with no atom moved and the spins started along c. All the others leave it out. In our tests on six compounds, our DFT code and VASP differed by 0.01 eV per atom on average in the coupling's effect on the formation energy.", "The hull is built from a list of measured and predicted phases of these elements, in the same method. Most of those were relaxed by a learned potential and then loosely by DFT, which in a few left the potential's cell as it was.", "The energies of the metals with a U, and of O₂, F₂ and Cl₂, each have a shift that is fitted to measured formation enthalpies.", "A label such as Br1 counts that element's sites, in the structure's order.", "Our list of phases has no other structure of this formula, so none was compared.", "In our tests on five chlorides and bromides, the gap in r²SCAN with a U was up to 1.5 eV too narrow.", "r²SCAN+U+rVV10 can choose the wrong magnetic order, or give one to a crystal that really has none.", "A U can give moments to a compound with one d electron that really has none, as it does the metal SrVO₃, and VO₂, whose ions really pair.", "With a U, an order of the d orbitals can distort a crystal far more than it really does."], "caution": "Some of these results are doubtful; see the notes after them.", "structure": {"cell": {"a": 7.341, "b": 12.583, "c": 11.874, "beta": 90.04}, "sites": [["Tl", "4a", 0, 0.0035, 0], ["Sr", "4a", 0.0023, 0.3253, 0.3241], ["Ti", "4a", 0.0002, 0.3388, 0.8833], ["Br", "4a", 0.0615, 0.4989, 0.5092], ["Br", "4a", 0.2127, 0.2261, 0.0105], ["Br", "4a", 0.2274, 0.2128, 0.5126], ["Br", "4a", 0.2931, 0.0326, 0.2665], ["Br", "4a", 0.2952, 0.3794, 0.7646], ["Br", "4a", 0.4156, 0.3277, 0.2664]], "relaxed_in": "r²SCAN+U+rVV10 (U = 1.4 eV on Ti)", "before_relaxation": {"source": "a calculated one from the Alexandria database", "space_group": "P-31c", "cell": {"a": 7.475, "c": 13.925}, "sites": [["Tl", "2b", 0, 0, 0], ["Sr", "2c", "1/3", "2/3", 0.25], ["Ti", "2d", "2/3", "1/3", 0.25], ["Br", "12i", 0.0455, 0.389, 0.6397]]}}, "values": {"formation_energy_eV_per_atom": -1.628, "energy_above_hull_meV_per_atom": 36, "band_gap_eV": 1.68, "gap_is_direct": false, "least_direct_gap_eV": 1.69, "density_g_per_cm3": 4.96, "volume_Å3_per_atom": 30.47, "magnetic_order": "ferromagnetic", "kind_of_order_is_decided_in_this_method": false, "net_moment_μB_per_formula_unit": 1.0, "formation_energy_with_spin_orbit_eV_per_atom": -1.605, "band_gap_with_spin_orbit_eV": 1.68, "dimensions_of_bonding": 2, "is_polar": true, "nearest_neighbours_Å": {"Ti–Br": 2.57, "Sr–Br": 3.07, "Tl–Br": 3.2}, "neighbours": {"Tl": "9 Br at 3.20 to 3.91 Å [3 more Br at 4.08 to 4.12 Å]", "Sr": "6 Br at 3.07 to 3.14 Å", "Ti": "6 Br at 2.57 to 2.63 Å [TiBr₆ octahedron, angles 85 to 94°]", "Br1, Br2, Br3, Br4 and Br6": "1 Ti at 2.57 to 2.62 Å, 1 Sr at 3.10 to 3.14 Å and 1 Tl at 3.20 to 3.55 Å", "Br5": "1 Ti at 2.63 Å, 1 Sr at 3.07 Å and 2 Tl at 3.54 and 3.78 Å"}, "lowest_mixture_of_other_formulas": [{"formula": "TiBr3", "space_group": "P-1", "share_of_atoms": 0.444, "formation_energy_eV_per_atom": -1.432, "structure_is_from": "the Materials Project"}, {"formula": "TlSr2Br5", "space_group": "P2_1/c", "share_of_atoms": 0.444, "formation_energy_eV_per_atom": -2.073, "structure_is_from": "the Materials Project"}, {"formula": "TlBr", "space_group": "Pm-3m", "share_of_atoms": 0.111, "formation_energy_eV_per_atom": -0.954, "structure_is_from": "the Materials Project"}], "energy_above_that_mixture_meV_per_atom": 36}, "notes_on_the_results": {"notes": ["Another state ties with parallel spins, which are shown by convention.", "The crystal's relaxation moved far from the starting structure.", "The crystal's relaxation began in space group P-31c with 18 atoms in the primitive cell, and didn't keep that symmetry.", "Through its 9 Br, Tl shares faces with 2 Tl, edges with 3 Sr and 3 Ti, and corners with 3 Sr and 3 Ti. Through its 6 Br, Sr shares edges with 3 Tl and 3 Ti, and corners with 3 Tl. Through its 6 Br, Ti shares edges with 3 Tl and 3 Sr, and corners with 3 Tl.", "The strongest bonds, judged by their lengths, form layers, and the shortest contact between those is Br–Br at 3.62 Å.", "The formation energy is relative to hcp Tl, fcc Sr (ferromagnetic in r²SCAN+rVV10, unlike the real metal; the moments lower that metal by about 8 meV per Sr atom), Ti's fitted energy and solid Br₂.", "The magnetic order is undecided, since the lowest states are too close to rank with confidence. The spins lie 7.2 Å or more apart and hardly couple, so they would be paramagnetic at all but the lowest temperatures.", "The gap depends on the order: in r²SCAN+U+rVV10 and on the same k-points, another state, with opposed spins and no net moment, has a gap that is 0.05 eV wider.", "Occupations of the d shells' natural orbitals, out of 1 for each spin, with U = 1.4 eV on Ti: Ti, majority 0.99, 0.30, 0.25, 0.10 × 2 and minority 0.25, 0.23, 0.09 × 2, 0.06.", "The electrons with a U may settle in several states, and this is the lowest that a search found in this cell. The orbitals with a U have less symmetry than the starting structure, and the atoms were free to follow.", "The band gap is indirect, from the zone-boundary point k = (0.5, 0.5, −0.5) to a point near k = (0.36, 0, −0.34). At their nearest, the two edges' k-points lie 0.29 Å⁻¹ apart. Both edges of the gap belong to the majority spin. The least direct gap within one spin lies at the zone-boundary point k = (0.5, 0.5, −0.5). Here k is in the reciprocal axes of the conventional cell."]}, "run_times": {"relaxation_and_ground_state": ["The learned potential PET-MAD, first guess at the structure, which DFT may not use (18 atoms): 10 s on 4 vCPUs (AMD EPYC).", "Our DFT code, r²SCAN+U+rVV10 single point (18 atoms, 18 k-points, spin-polarised): 2.1 min on 4 vCPUs (Intel Xeon).", "Our DFT code, r²SCAN+U+rVV10 search for the lowest filling of the orbitals, 3 runs (18 atoms, spin-polarised, light settings): from 79 s (8 k-points) to 19 min (2×2×2 k-mesh) on 4 vCPUs (Intel Xeon), summing to 34 min.", "Our DFT code, r²SCAN+U+rVV10 single point, 10 runs (18 atoms): from 34 s (12 k-points, spin-polarised, light settings) to 97 s (18 k-points, spin-polarised) on 4 vCPUs (Intel Xeon), summing to 8.8 min.", "Our DFT code, r²SCAN+U+rVV10 single point, 20 runs (spin-polarised): from 15 s (18 atoms, 24 k-points, light settings) to 3.3 min (36 atoms, 24 k-points, light settings) on 16 vCPUs (Intel Xeon), summing to 17 min.", "Our DFT code, r²SCAN+U+rVV10 relaxation, 7 runs (spin-polarised): from 12 s (18 atoms, 18 k-points, 2 steps) to 7.4 min (36 atoms, 48 k-points, 2 steps) on 16 vCPUs (Intel Xeon), summing to 15 min.", "Our DFT code, r²SCAN+U+rVV10 single point with band energies, 3 runs (18 atoms, spin-polarised): from 34 s (18 k-points, bands at 17 k-points) to 62 s (96 k-points, bands at 58 k-points) on 16 vCPUs (Intel Xeon), summing to 2.6 min.", "Our DFT code, r²SCAN+U+rVV10+SOC single point with band energies (18 atoms, 18 k-points, bands at 17 k-points): 1.9 min on 16 vCPUs (Intel Xeon).", "Together these used 13 vCPU-hours."]}}